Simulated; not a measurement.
{"material": "amorphous Ti₀.₉Si₀.₁O₂ on 4H-SiC", "family": "amorphous insulators on GaN and silicon carbide", "design": {"channel": "4H-SiC", "host": "Ti", "guest": "Si", "share": 0.1, "nitrogen": 0}, "what": "one periodic stack of amorphous Ti₀.₉Si₀.₁O₂ and 4H-SiC(0001), with two interfaces", "formula": "Ti29C120H24O76Si123", "method": "Quenched from the melt with the learned potential PET-MAD, and partly relaxed in r²SCAN with the channel's inner planes held. The barriers use this stack's line-up, HSE06 edges for the channel, and dielectric-dependent PBE0 edges for the vibrating glass. The channel is two mirrored halves, whose backs are capped with hydrogen and face each other across a gap.", "check_against_measurements": {"summary": "Barriers for holes were compared with 18 photoemission values from three groups, mostly of simple oxides on GaN. A change of insulator within one group's values was 0.63 eV off, against 1.03 eV for predicting no change, but among the metal oxides alone it was hardly better than predicting no change. Barriers for electrons failed the same check (1.6 eV off, no better than no change), and oxynitrides, the interface's own dipole and the other properties are unchecked.", "properties": {"barrier for holes": {"bar": "missed, with an error in a change of 0.63 eV, where 0.5 was allowed and predicting no change gives 1.03", "least_change_taken_as_resolved": "0.65 eV"}}, "failed": {"barrier for electrons": "an error in a change of 1.63 eV, against a bar of 0.50 and 1.60 for predicting no change"}}, "caveats": ["The hybrid's gaps of these glasses can miss those of real films by about 2 eV either way. Silica's is 9.9 eV against a measured 8.9 (Afanas'ev and Stesmans, 2000), and MgO's barriers on GaN are 2.3 eV for holes and 0.1 for electrons, against a measured 1.2 and 2.8 (Supardan and colleagues, 2019)."], "caution": "Some of these results are doubtful; see the notes after them.", "quench_ps": 13.8, "barriers_ev": {"electrons": -0.009, "holes": 1.872}, "r2scan_gap_at_one_k_point_ev": 1.893, "largest_force_left_ev_angstrom": 0.263, "structure_from_learned_potential": {"lattice_angstrom": [[9.228, 5.328, 0.0], [-9.228, 5.328, 0.0], [0.0, 0.0, 44.859]], "sites_fractional": [["Si", 0.0018, 0.5019, 0.612], ["Si", 0.1751, 0.8365, 0.6129], ["Si", 0.0005, 0.0036, 0.6116], ["Si", 0.1682, 0.3387, 0.6103], ["Si", 0.3352, 0.669, 0.6099], ["Si", 0.3302, 0.1694, 0.6119], ["Si", 0.4984, 0.5035, 0.6111], ["Si", 0.6693, 0.8393, 0.6096], ["Si", 0.502, 0.007, 0.61], ["Si", 0.6663, 0.3374, 0.6106], ["Si", 0.827, 0.6687, 0.6138], ["Si", 0.8333, 0.1718, 0.6111], ["C", 0.1677, 0.6695, 0.5972], ["C", 0.3335, 0.0042, 0.5972], ["C", 0.1656, 0.1693, 0.597], ["C", 0.3344, 0.5031, 0.5958], ["C", 0.5008, 0.838, 0.5971], ["C", 0.4982, 0.3353, 0.5975], ["C", 0.6654, 0.6693, 0.5968], ["C", 0.8366, 0.0058, 0.5966], ["C", 0.6679, 0.1716, 0.596], ["C", 0.8344, 0.5051, 0.5986], ["C", 0.0018, 0.834, 0.5998], ["C", 0.0003, 0.3361, 0.5969], ["Si", 0.1664, 0.6672, 0.5551], ["Si", 0.333, 0.0007, 0.555], ["Si", 0.1662, 0.1669, 0.555], ["Si", 0.3336, 0.5005, 0.5544], ["Si", 0.5, 0.834, 0.5548], ["Si", 0.4994, 0.3333, 0.5551], ["Si", 0.6665, 0.6668, 0.5549], ["Si", 0.8344, 0.0014, 0.5548], ["Si", 0.667, 0.1676, 0.5545], ["Si", 0.8337, 0.5013, 0.5556], ["Si", 0.0003, 0.8329, 0.5561], ["Si", 0.9998, 0.3337, 0.555], ["C", 0.1667, 0.5, 0.5409], ["C", 0.3333, 0.8333, 0.5409], ["C", 0.1667, 1.0, 0.5409], ["C", 0.3333, 0.3333, 0.5409], ["C", 0.5, 0.6667, 0.5409], ["C", 0.5, 0.1667, 0.5409], ["C", 0.6667, 0.5, 0.5409], ["C", 0.8333, 0.8333, 0.5409], ["C", 0.6667, 1.0, 0.5409], ["C", 0.8333, 0.3333, 0.5409], ["C", 0.0, 0.6667, 0.5409], ["C", 0.0, 0.1667, 0.5409], ["Si", 0.1667, 0.5, 0.4986], ["Si", 0.3333, 0.8333, 0.4986], ["Si", 0.1667, 1.0, 0.4986], ["Si", 0.3333, 0.3333, 0.4986], ["Si", 0.5, 0.6667, 0.4986], ["Si", 0.5, 0.1667, 0.4986], ["Si", 0.6667, 0.5, 0.4986], ["Si", 0.8333, 0.8333, 0.4986], ["Si", 0.6667, 1.0, 0.4986], ["Si", 0.8333, 0.3333, 0.4986], ["Si", 0.0, 0.6667, 0.4986], ["Si", 0.0, 0.1667, 0.4986], ["C", 0.1667, 0.6667, 0.4846], ["C", 0.3333, 0.0, 0.4846], ["C", 0.1667, 0.1667, 0.4846], ["C", 0.3333, 0.5, 0.4846], ["C", 0.5, 0.8333, 0.4846], ["C", 0.5, 0.3333, 0.4846], ["C", 0.6667, 0.6667, 0.4846], ["C", 0.8333, 0.0, 0.4846], ["C", 0.6667, 0.1667, 0.4846], ["C", 0.8333, 0.5, 0.4846], ["C", 0.0, 0.8333, 0.4846], ["C", 0.0, 0.3333, 0.4846], ["Si", 0.1667, 0.6667, 0.4425], ["Si", 0.3333, 0.0, 0.4425], ["Si", 0.1667, 0.1667, 0.4425], ["Si", 0.3333, 0.5, 0.4425], ["Si", 0.5, 0.8333, 0.4425], ["Si", 0.5, 0.3333, 0.4425], ["Si", 0.6667, 0.6667, 0.4425], ["Si", 0.8333, 0.0, 0.4425], ["Si", 0.6667, 0.1667, 0.4425], ["Si", 0.8333, 0.5, 0.4425], ["Si", 0.0, 0.8333, 0.4425], ["Si", 0.0, 0.3333, 0.4425], ["C", 1.0, 0.5, 0.4286], ["C", 0.1667, 0.8333, 0.4286], ["C", 0.0, 0.0, 0.4286], ["C", 0.1667, 0.3333, 0.4286], ["C", 0.3333, 0.6667, 0.4286], ["C", 0.3333, 0.1667, 0.4286], ["C", 0.5, 0.5, 0.4286], ["C", 0.6667, 0.8333, 0.4286], ["C", 0.5, 1.0, 0.4286], ["C", 0.6667, 0.3333, 0.4286], ["C", 0.8333, 0.6667, 0.4286], ["C", 0.8333, 0.1667, 0.4286], ["Si", 1.0, 0.5, 0.3864], ["Si", 0.1667, 0.8333, 0.3864], ["Si", 0.0, 0.0, 0.3864], ["Si", 0.1667, 0.3333, 0.3864], ["Si", 0.3333, 0.6667, 0.3864], ["Si", 0.3333, 0.1667, 0.3864], ["Si", 0.5, 0.5, 0.3864], ["Si", 0.6667, 0.8333, 0.3864], ["Si", 0.5, 1.0, 0.3864], ["Si", 0.6667, 0.3333, 0.3864], ["Si", 0.8333, 0.6667, 0.3864], ["Si", 0.8333, 0.1667, 0.3864], ["C", 0.1667, 0.6667, 0.3723], ["C", 0.3333, 0.0, 0.3723], ["C", 0.1667, 0.1667, 0.3723], ["C", 0.3333, 0.5, 0.3723], ["C", 0.5, 0.8333, 0.3723], ["C", 0.5, 0.3333, 0.3723], ["C", 0.6667, 0.6667, 0.3723], ["C", 0.8333, 0.0, 0.3723], ["C", 0.6667, 0.1667, 0.3723], ["C", 0.8333, 0.5, 0.3723], ["C", 0.0, 0.8333, 0.3723], ["C", 0.0, 0.3333, 0.3723], ["H", 0.1667, 0.6667, 0.3485], ["H", 0.3333, 0.0, 0.3485], ["H", 0.1667, 0.1667, 0.3485], ["H", 0.3333, 0.5, 0.3485], ["H", 0.5, 0.8333, 0.3485], ["H", 0.5, 0.3333, 0.3485], ["H", 0.6667, 0.6667, 0.3485], ["H", 0.8333, 0.0, 0.3485], ["H", 0.6667, 0.1667, 0.3485], ["H", 0.8333, 0.5, 0.3485], ["H", 0.0, 0.8333, 0.3485], ["H", 0.0, 0.3333, 0.3485], ["Si", 0.9998, 0.5054, 0.9999], ["Si", 0.1652, 0.8356, 0.0011], ["Si", 0.9972, 0.9979, 0.0008], ["Si", 0.1692, 0.3371, 0.0006], ["Si", 0.3363, 0.6707, 0.0014], ["Si", 0.3271, 0.1662, 0.9982], ["Si", 0.497, 0.5011, 0.9993], ["Si", 0.6685, 0.8345, 0.0016], ["Si", 0.501, 0.0045, 0.9996], ["Si", 0.67, 0.3391, 0.9989], ["Si", 0.8333, 0.6673, 0.0021], ["Si", 0.8388, 0.1708, 0.9979], ["C", 0.1677, 0.6695, 0.0137], ["C", 0.3335, 0.0035, 0.0135], ["C", 0.1641, 0.1667, 0.014], ["C", 0.3344, 0.5027, 0.015], ["C", 0.5025, 0.8387, 0.0144], ["C", 0.498, 0.3328, 0.0118], ["C", 0.6647, 0.6649, 0.0147], ["C", 0.8341, 0.0036, 0.0139], ["C", 0.6704, 0.171, 0.0122], ["C", 0.8332, 0.5013, 0.0149], ["C", 0.999, 0.8336, 0.0154], ["C", 0.0013, 0.3377, 0.0131], ["Si", 0.1666, 0.6669, 0.0561], ["Si", 0.3335, 0.001, 0.0559], ["Si", 0.1664, 0.1665, 0.056], ["Si", 0.3337, 0.5004, 0.0564], ["Si", 0.5005, 0.8346, 0.0563], ["Si", 0.4994, 0.333, 0.0552], ["Si", 0.6658, 0.6658, 0.0564], ["Si", 0.8336, 0.0012, 0.0561], ["Si", 0.6678, 0.1676, 0.0553], ["Si", 0.8331, 0.4998, 0.0565], ["Si", 0.9999, 0.8334, 0.0568], ["Si", 0.9999, 0.3339, 0.0557], ["C", 0.1667, 0.5, 0.07], ["C", 0.3333, 0.8333, 0.07], ["C", 0.1667, 1.0, 0.07], ["C", 0.3333, 0.3333, 0.07], ["C", 0.5, 0.6667, 0.07], ["C", 0.5, 0.1667, 0.07], ["C", 0.6667, 0.5, 0.07], ["C", 0.8333, 0.8333, 0.07], ["C", 0.6667, 1.0, 0.07], ["C", 0.8333, 0.3333, 0.07], ["C", 0.0, 0.6667, 0.07], ["C", 0.0, 0.1667, 0.07], ["Si", 0.1667, 0.5, 0.1123], ["Si", 0.3333, 0.8333, 0.1123], ["Si", 0.1667, 1.0, 0.1123], ["Si", 0.3333, 0.3333, 0.1123], ["Si", 0.5, 0.6667, 0.1123], ["Si", 0.5, 0.1667, 0.1123], ["Si", 0.6667, 0.5, 0.1123], ["Si", 0.8333, 0.8333, 0.1123], ["Si", 0.6667, 1.0, 0.1123], ["Si", 0.8333, 0.3333, 0.1123], ["Si", 0.0, 0.6667, 0.1123], ["Si", 0.0, 0.1667, 0.1123], ["C", 0.1667, 0.6667, 0.1263], ["C", 0.3333, 0.0, 0.1263], ["C", 0.1667, 0.1667, 0.1263], ["C", 0.3333, 0.5, 0.1263], ["C", 0.5, 0.8333, 0.1263], ["C", 0.5, 0.3333, 0.1263], ["C", 0.6667, 0.6667, 0.1263], ["C", 0.8333, 0.0, 0.1263], ["C", 0.6667, 0.1667, 0.1263], ["C", 0.8333, 0.5, 0.1263], ["C", 0.0, 0.8333, 0.1263], ["C", 0.0, 0.3333, 0.1263], ["Si", 0.1667, 0.6667, 0.1684], ["Si", 0.3333, 0.0, 0.1684], ["Si", 0.1667, 0.1667, 0.1684], ["Si", 0.3333, 0.5, 0.1684], ["Si", 0.5, 0.8333, 0.1684], ["Si", 0.5, 0.3333, 0.1684], ["Si", 0.6667, 0.6667, 0.1684], ["Si", 0.8333, 0.0, 0.1684], ["Si", 0.6667, 0.1667, 0.1684], ["Si", 0.8333, 0.5, 0.1684], ["Si", 0.0, 0.8333, 0.1684], ["Si", 0.0, 0.3333, 0.1684], ["C", 1.0, 0.5, 0.1823], ["C", 0.1667, 0.8333, 0.1823], ["C", 0.0, 0.0, 0.1823], ["C", 0.1667, 0.3333, 0.1823], ["C", 0.3333, 0.6667, 0.1823], ["C", 0.3333, 0.1667, 0.1823], ["C", 0.5, 0.5, 0.1823], ["C", 0.6667, 0.8333, 0.1823], ["C", 0.5, 1.0, 0.1823], ["C", 0.6667, 0.3333, 0.1823], ["C", 0.8333, 0.6667, 0.1823], ["C", 0.8333, 0.1667, 0.1823], ["Si", 1.0, 0.5, 0.2245], ["Si", 0.1667, 0.8333, 0.2245], ["Si", 0.0, 0.0, 0.2245], ["Si", 0.1667, 0.3333, 0.2245], ["Si", 0.3333, 0.6667, 0.2245], ["Si", 0.3333, 0.1667, 0.2245], ["Si", 0.5, 0.5, 0.2245], ["Si", 0.6667, 0.8333, 0.2245], ["Si", 0.5, 1.0, 0.2245], ["Si", 0.6667, 0.3333, 0.2245], ["Si", 0.8333, 0.6667, 0.2245], ["Si", 0.8333, 0.1667, 0.2245], ["C", 0.1667, 0.6667, 0.2386], ["C", 0.3333, 0.0, 0.2386], ["C", 0.1667, 0.1667, 0.2386], ["C", 0.3333, 0.5, 0.2386], ["C", 0.5, 0.8333, 0.2386], ["C", 0.5, 0.3333, 0.2386], ["C", 0.6667, 0.6667, 0.2386], ["C", 0.8333, 0.0, 0.2386], ["C", 0.6667, 0.1667, 0.2386], ["C", 0.8333, 0.5, 0.2386], ["C", 0.0, 0.8333, 0.2386], ["C", 0.0, 0.3333, 0.2386], ["H", 0.1667, 0.6667, 0.2624], ["H", 0.3333, 0.0, 0.2624], ["H", 0.1667, 0.1667, 0.2624], ["H", 0.3333, 0.5, 0.2624], ["H", 0.5, 0.8333, 0.2624], ["H", 0.5, 0.3333, 0.2624], ["H", 0.6667, 0.6667, 0.2624], ["H", 0.8333, 0.0, 0.2624], ["H", 0.6667, 0.1667, 0.2624], ["H", 0.8333, 0.5, 0.2624], ["H", 0.0, 0.8333, 0.2624], ["H", 0.0, 0.3333, 0.2624], ["O", 0.6267, 0.2282, 0.7753], ["O", 0.8591, 0.178, 0.9612], ["Ti", 0.9091, 0.3558, 0.8377], ["Ti", 0.3216, 0.3543, 0.6772], ["O", 0.7843, 0.0042, 0.698], ["Ti", 0.9716, 0.963, 0.775], ["O", 0.1845, 0.343, 0.9647], ["O", 0.8723, 0.3632, 0.9152], ["O", 0.8006, 0.0421, 0.9041], ["O", 0.3688, 0.5302, 0.9157], ["O", 0.7178, 0.3307, 0.8425], ["Ti", 0.6458, 0.5682, 0.6821], ["O", 0.1312, 0.0967, 0.7568], ["O", 0.0184, 0.4989, 0.6481], ["O", 0.1932, 0.1786, 0.6972], ["O", 0.9876, 0.5206, 0.9637], ["O", 0.1826, 0.3587, 0.6464], ["O", 0.0532, 0.9176, 0.8089], ["O", 0.0245, 0.5488, 0.8485], ["Ti", 0.0215, 0.5536, 0.763], ["O", 0.8718, 0.8083, 0.7507], ["O", 0.8368, 0.6666, 0.9652], ["O", 0.6033, 0.4664, 0.8744], ["O", 0.9135, 0.3603, 0.7522], ["O", 0.6993, 0.754, 0.8663], ["Ti", 0.6603, 0.1784, 0.666], ["O", 0.8153, 0.6204, 0.9099], ["Ti", 0.8011, 0.1816, 0.7693], ["Ti", 0.6571, 0.8734, 0.8881], ["Ti", 0.6017, 0.8781, 0.7168], ["O", 0.1517, 0.124, 0.8539], ["O", 0.0039, 0.8975, 0.9152], ["O", 0.7967, 0.6673, 0.6499], ["Ti", 0.5148, 0.1293, 0.7395], ["O", 0.1937, 0.6838, 0.6933], ["O", 0.9782, 0.8651, 0.6971], ["O", 0.5726, 0.1851, 0.9061], ["Ti", 0.8405, 0.8036, 0.9384], ["Ti", 0.225, 0.0417, 0.83], ["O", 0.3558, 0.6803, 0.9655], ["O", 0.8817, 0.0664, 0.7777], ["O", 0.2532, 0.4285, 0.8448], ["Ti", 0.2359, 0.4946, 0.8065], ["O", 0.7709, 0.1792, 0.8119], ["Ti", 0.8192, 0.8919, 0.6748], ["Ti", 0.1468, 0.2796, 0.869], ["O", 0.4804, 0.9731, 0.8068], ["O", 0.3322, 0.6655, 0.6463], ["Ti", 0.3077, 0.3598, 0.9336], ["O", 0.2179, 0.629, 0.7712], ["Ti", 0.396, 0.8612, 0.8386], ["O", 0.6639, 0.3327, 0.6474], ["O", 0.9981, 0.9999, 0.6487], ["O", 0.5428, 0.9206, 0.8647], ["Ti", 0.9154, 0.2193, 0.9217], ["Ti", 0.1836, 0.5364, 0.6704], ["Ti", 0.5029, 0.2694, 0.8806], ["O", 0.6752, 0.8204, 0.9657], ["Ti", 0.6011, 0.1884, 0.8156], ["O", 0.9534, 0.606, 0.795], ["Ti", 0.4909, 0.6825, 0.9401], ["O", 0.5115, 0.774, 0.7517], ["O", 0.1106, 0.2717, 0.9118], ["O", 0.9882, 0.9746, 0.9645], ["O", 0.3037, 0.4109, 0.7819], ["O", 0.4897, 0.4167, 0.698], ["O", 0.3078, 0.1681, 0.6484], ["O", 0.297, 0.9614, 0.9145], ["O", 0.1577, 0.8463, 0.9648], ["O", 0.3001, 0.1585, 0.9613], ["O", 0.4911, 0.4976, 0.6475], ["Si", 0.9158, 0.7359, 0.7232], ["O", 0.4366, 0.1364, 0.8488], ["O", 0.6911, 0.3653, 0.9624], ["O", 0.5088, 0.0265, 0.6464], ["O", 0.2596, 0.461, 0.697], ["O", 0.8181, 0.1779, 0.6474], ["O", 0.3349, 0.1679, 0.801], ["O", 0.4998, 0.0156, 0.9632], ["O", 0.2143, 0.8559, 0.8418], ["O", 0.8667, 0.6737, 0.852], ["O", 0.6889, 0.8591, 0.6453], ["O", 0.2094, 0.8531, 0.6498], ["O", 0.6684, 0.74, 0.9177], ["Ti", 0.1664, 0.979, 0.9388], ["Ti", 0.0147, 0.6968, 0.8308], ["O", 0.4616, 0.8762, 0.6941], ["O", 0.3764, 0.9431, 0.753], ["O", 0.9673, 0.2619, 0.8635], ["O", 0.0404, 0.3955, 0.8051], ["Ti", 0.8401, 0.4868, 0.9378], ["Si", 0.741, 0.6291, 0.8769], ["Si", 0.2995, 0.8475, 0.682], ["O", 0.3514, 0.2665, 0.9016], ["O", 0.4322, 0.2416, 0.743], ["O", 0.7825, 0.5896, 0.7094], ["O", 0.4812, 0.5018, 0.9624], ["Ti", 0.4767, 0.0043, 0.9231], ["O", 0.5054, 0.8433, 0.9175], ["O", 0.2866, 0.9781, 0.698], ["O", 0.6514, 0.7365, 0.6968], ["Ti", 0.3946, 0.8096, 0.7736], ["Ti", 0.3033, 0.2461, 0.7677], ["Ti", 0.1647, 0.0266, 0.6779], ["O", 0.6609, 0.0504, 0.7435], ["O", 0.6094, 0.1916, 0.7033], ["O", 0.0235, 0.6844, 0.7371], ["O", 0.3614, 0.7032, 0.8174]]}, "structure_after_r2scan": {"lattice_angstrom": [[9.228, 5.328, 0.0], [-9.228, 5.328, 0.0], [0.0, 0.0, 44.859]], "sites_fractional": [["Si", 0.0046, 0.4996, 0.6124], ["Si", 0.1728, 0.8331, 0.6115], ["Si", 0.0025, 0.9987, 0.6113], ["Si", 0.1687, 0.3353, 0.6104], ["Si", 0.3369, 0.6689, 0.6096], ["Si", 0.3305, 0.1656, 0.6114], ["Si", 0.4986, 0.4991, 0.611], ["Si", 0.6713, 0.8353, 0.61], ["Si", 0.4965, 0.9973, 0.6094], ["Si", 0.6648, 0.3328, 0.6112], ["Si", 0.8289, 0.6651, 0.6125], ["Si", 0.8328, 0.1666, 0.6113], ["C", 0.1681, 0.6664, 0.5968], ["C", 0.3332, 0.001, 0.5964], ["C", 0.166, 0.1665, 0.5971], ["C", 0.3348, 0.5015, 0.5963], ["C", 0.5034, 0.8349, 0.5966], ["C", 0.4989, 0.3321, 0.5973], ["C", 0.6654, 0.6656, 0.5967], ["C", 0.8376, 0.0027, 0.597], ["C", 0.6651, 0.1658, 0.5972], ["C", 0.8346, 0.4999, 0.599], ["C", 0.0014, 0.8303, 0.5985], ["C", 0.9996, 0.3322, 0.5974], ["Si", 0.1664, 0.6664, 0.5549], ["Si", 0.3331, 0.0003, 0.5546], ["Si", 0.1661, 0.1664, 0.555], ["Si", 0.3337, 0.5003, 0.5546], ["Si", 0.5006, 0.8334, 0.5545], ["Si", 0.4996, 0.3329, 0.5551], ["Si", 0.6662, 0.6662, 0.5549], ["Si", 0.8347, 0.001, 0.5549], ["Si", 0.6661, 0.1665, 0.5548], ["Si", 0.8338, 0.5003, 0.5557], ["Si", 0.0002, 0.8322, 0.5555], ["Si", 0.9997, 0.3329, 0.5551], ["C", 0.1667, 0.5, 0.5409], ["C", 0.3333, 0.8333, 0.5409], ["C", 0.1667, 1.0, 0.5409], ["C", 0.3333, 0.3333, 0.5409], ["C", 0.5, 0.6667, 0.5409], ["C", 0.5, 0.1667, 0.5409], ["C", 0.6667, 0.5, 0.5409], ["C", 0.8333, 0.8333, 0.5409], ["C", 0.6667, 1.0, 0.5409], ["C", 0.8333, 0.3333, 0.5409], ["C", 0.0, 0.6667, 0.5409], ["C", 0.0, 0.1667, 0.5409], ["Si", 0.1667, 0.5, 0.4986], ["Si", 0.3333, 0.8333, 0.4986], ["Si", 0.1667, 1.0, 0.4986], ["Si", 0.3333, 0.3333, 0.4986], ["Si", 0.5, 0.6667, 0.4986], ["Si", 0.5, 0.1667, 0.4986], ["Si", 0.6667, 0.5, 0.4986], ["Si", 0.8333, 0.8333, 0.4986], ["Si", 0.6667, 1.0, 0.4986], ["Si", 0.8333, 0.3333, 0.4986], ["Si", 0.0, 0.6667, 0.4986], ["Si", 0.0, 0.1667, 0.4986], ["C", 0.1667, 0.6667, 0.4846], ["C", 0.3333, 0.0, 0.4846], ["C", 0.1667, 0.1667, 0.4846], ["C", 0.3333, 0.5, 0.4846], ["C", 0.5, 0.8333, 0.4846], ["C", 0.5, 0.3333, 0.4846], ["C", 0.6667, 0.6667, 0.4846], ["C", 0.8333, 0.0, 0.4846], ["C", 0.6667, 0.1667, 0.4846], ["C", 0.8333, 0.5, 0.4846], ["C", 0.0, 0.8333, 0.4846], ["C", 0.0, 0.3333, 0.4846], ["Si", 0.1667, 0.6667, 0.4425], ["Si", 0.3333, 0.0, 0.4425], ["Si", 0.1667, 0.1667, 0.4425], ["Si", 0.3333, 0.5, 0.4425], ["Si", 0.5, 0.8333, 0.4425], ["Si", 0.5, 0.3333, 0.4425], ["Si", 0.6667, 0.6667, 0.4425], ["Si", 0.8333, 0.0, 0.4425], ["Si", 0.6667, 0.1667, 0.4425], ["Si", 0.8333, 0.5, 0.4425], ["Si", 0.0, 0.8333, 0.4425], ["Si", 0.0, 0.3333, 0.4425], ["C", 1.0, 0.5, 0.4286], ["C", 0.1667, 0.8333, 0.4286], ["C", 0.0, 0.0, 0.4286], ["C", 0.1667, 0.3333, 0.4286], ["C", 0.3333, 0.6667, 0.4286], ["C", 0.3333, 0.1667, 0.4286], ["C", 0.5, 0.5, 0.4286], ["C", 0.6667, 0.8333, 0.4286], ["C", 0.5, 1.0, 0.4286], ["C", 0.6667, 0.3333, 0.4286], ["C", 0.8333, 0.6667, 0.4286], ["C", 0.8333, 0.1667, 0.4286], ["Si", 1.0, 0.5, 0.3864], ["Si", 0.1667, 0.8333, 0.3864], ["Si", 0.0, 0.0, 0.3864], ["Si", 0.1667, 0.3333, 0.3864], ["Si", 0.3333, 0.6667, 0.3864], ["Si", 0.3333, 0.1667, 0.3864], ["Si", 0.5, 0.5, 0.3864], ["Si", 0.6667, 0.8333, 0.3864], ["Si", 0.5, 1.0, 0.3864], ["Si", 0.6667, 0.3333, 0.3864], ["Si", 0.8333, 0.6667, 0.3864], ["Si", 0.8333, 0.1667, 0.3864], ["C", 0.1667, 0.6667, 0.3723], ["C", 0.3333, 0.0, 0.3723], ["C", 0.1667, 0.1667, 0.3723], ["C", 0.3333, 0.5, 0.3723], ["C", 0.5, 0.8333, 0.3723], ["C", 0.5, 0.3333, 0.3723], ["C", 0.6667, 0.6667, 0.3723], ["C", 0.8333, 0.0, 0.3723], ["C", 0.6667, 0.1667, 0.3723], ["C", 0.8333, 0.5, 0.3723], ["C", 0.0, 0.8333, 0.3723], ["C", 0.0, 0.3333, 0.3723], ["H", 0.1667, 0.6667, 0.3485], ["H", 0.3333, 0.0, 0.3485], ["H", 0.1667, 0.1667, 0.3485], ["H", 0.3333, 0.5, 0.3485], ["H", 0.5, 0.8333, 0.3485], ["H", 0.5, 0.3333, 0.3485], ["H", 0.6667, 0.6667, 0.3485], ["H", 0.8333, 0.0, 0.3485], ["H", 0.6667, 0.1667, 0.3485], ["H", 0.8333, 0.5, 0.3485], ["H", 0.0, 0.8333, 0.3485], ["H", 0.0, 0.3333, 0.3485], ["Si", 0.9975, 0.5018, 0.999], ["Si", 0.1639, 0.8334, 0.0013], ["Si", 0.9971, 0.9982, 0.0009], ["Si", 0.1666, 0.335, 0.0002], ["Si", 0.3343, 0.668, 0.0009], ["Si", 0.3268, 0.1649, 0.9979], ["Si", 0.4955, 0.4981, 0.9995], ["Si", 0.6651, 0.8321, 0.0014], ["Si", 0.4993, 0.0008, 0.9998], ["Si", 0.6691, 0.3347, 0.9983], ["Si", 0.831, 0.667, 0.0015], ["Si", 0.8359, 0.165, 0.9992], ["C", 0.1654, 0.6665, 0.0133], ["C", 0.3324, 0.0018, 0.0133], ["C", 0.1643, 0.1664, 0.0138], ["C", 0.3321, 0.5002, 0.0146], ["C", 0.4998, 0.8356, 0.0144], ["C", 0.4981, 0.3307, 0.0116], ["C", 0.6626, 0.6635, 0.0145], ["C", 0.8321, 0.9992, 0.0145], ["C", 0.6683, 0.1675, 0.0125], ["C", 0.8319, 0.5002, 0.014], ["C", 0.9982, 0.8329, 0.0151], ["C", 0.9994, 0.3351, 0.013], ["Si", 0.1661, 0.6662, 0.0559], ["Si", 0.3333, 0.0009, 0.0558], ["Si", 0.1664, 0.1665, 0.0559], ["Si", 0.3333, 0.5, 0.0563], ["Si", 0.5001, 0.8339, 0.0563], ["Si", 0.4995, 0.3325, 0.0552], ["Si", 0.6654, 0.6655, 0.0563], ["Si", 0.8331, 1.0, 0.0563], ["Si", 0.6672, 0.1669, 0.0555], ["Si", 0.8329, 0.4997, 0.056], ["Si", 0.9996, 0.8333, 0.0566], ["Si", 0.9998, 0.3337, 0.0556], ["C", 0.1667, 0.5, 0.07], ["C", 0.3333, 0.8333, 0.07], ["C", 0.1667, 1.0, 0.07], ["C", 0.3333, 0.3333, 0.07], ["C", 0.5, 0.6667, 0.07], ["C", 0.5, 0.1667, 0.07], ["C", 0.6667, 0.5, 0.07], ["C", 0.8333, 0.8333, 0.07], ["C", 0.6667, 1.0, 0.07], ["C", 0.8333, 0.3333, 0.07], ["C", 0.0, 0.6667, 0.07], ["C", 0.0, 0.1667, 0.07], ["Si", 0.1667, 0.5, 0.1123], ["Si", 0.3333, 0.8333, 0.1123], ["Si", 0.1667, 1.0, 0.1123], ["Si", 0.3333, 0.3333, 0.1123], ["Si", 0.5, 0.6667, 0.1123], ["Si", 0.5, 0.1667, 0.1123], ["Si", 0.6667, 0.5, 0.1123], ["Si", 0.8333, 0.8333, 0.1123], ["Si", 0.6667, 1.0, 0.1123], ["Si", 0.8333, 0.3333, 0.1123], ["Si", 0.0, 0.6667, 0.1123], ["Si", 0.0, 0.1667, 0.1123], ["C", 0.1667, 0.6667, 0.1263], ["C", 0.3333, 0.0, 0.1263], ["C", 0.1667, 0.1667, 0.1263], ["C", 0.3333, 0.5, 0.1263], ["C", 0.5, 0.8333, 0.1263], ["C", 0.5, 0.3333, 0.1263], ["C", 0.6667, 0.6667, 0.1263], ["C", 0.8333, 0.0, 0.1263], ["C", 0.6667, 0.1667, 0.1263], ["C", 0.8333, 0.5, 0.1263], ["C", 0.0, 0.8333, 0.1263], ["C", 0.0, 0.3333, 0.1263], ["Si", 0.1667, 0.6667, 0.1684], ["Si", 0.3333, 0.0, 0.1684], ["Si", 0.1667, 0.1667, 0.1684], ["Si", 0.3333, 0.5, 0.1684], ["Si", 0.5, 0.8333, 0.1684], ["Si", 0.5, 0.3333, 0.1684], ["Si", 0.6667, 0.6667, 0.1684], ["Si", 0.8333, 0.0, 0.1684], ["Si", 0.6667, 0.1667, 0.1684], ["Si", 0.8333, 0.5, 0.1684], ["Si", 0.0, 0.8333, 0.1684], ["Si", 0.0, 0.3333, 0.1684], ["C", 1.0, 0.5, 0.1823], ["C", 0.1667, 0.8333, 0.1823], ["C", 0.0, 0.0, 0.1823], ["C", 0.1667, 0.3333, 0.1823], ["C", 0.3333, 0.6667, 0.1823], ["C", 0.3333, 0.1667, 0.1823], ["C", 0.5, 0.5, 0.1823], ["C", 0.6667, 0.8333, 0.1823], ["C", 0.5, 1.0, 0.1823], ["C", 0.6667, 0.3333, 0.1823], ["C", 0.8333, 0.6667, 0.1823], ["C", 0.8333, 0.1667, 0.1823], ["Si", 1.0, 0.5, 0.2245], ["Si", 0.1667, 0.8333, 0.2245], ["Si", 0.0, 0.0, 0.2245], ["Si", 0.1667, 0.3333, 0.2245], ["Si", 0.3333, 0.6667, 0.2245], ["Si", 0.3333, 0.1667, 0.2245], ["Si", 0.5, 0.5, 0.2245], ["Si", 0.6667, 0.8333, 0.2245], ["Si", 0.5, 1.0, 0.2245], ["Si", 0.6667, 0.3333, 0.2245], ["Si", 0.8333, 0.6667, 0.2245], ["Si", 0.8333, 0.1667, 0.2245], ["C", 0.1667, 0.6667, 0.2386], ["C", 0.3333, 0.0, 0.2386], ["C", 0.1667, 0.1667, 0.2386], ["C", 0.3333, 0.5, 0.2386], ["C", 0.5, 0.8333, 0.2386], ["C", 0.5, 0.3333, 0.2386], ["C", 0.6667, 0.6667, 0.2386], ["C", 0.8333, 0.0, 0.2386], ["C", 0.6667, 0.1667, 0.2386], ["C", 0.8333, 0.5, 0.2386], ["C", 0.0, 0.8333, 0.2386], ["C", 0.0, 0.3333, 0.2386], ["H", 0.1667, 0.6667, 0.2624], ["H", 0.3333, 0.0, 0.2624], ["H", 0.1667, 0.1667, 0.2624], ["H", 0.3333, 0.5, 0.2624], ["H", 0.5, 0.8333, 0.2624], ["H", 0.5, 0.3333, 0.2624], ["H", 0.6667, 0.6667, 0.2624], ["H", 0.8333, 0.0, 0.2624], ["H", 0.6667, 0.1667, 0.2624], ["H", 0.8333, 0.5, 0.2624], ["H", 0.0, 0.8333, 0.2624], ["H", 0.0, 0.3333, 0.2624], ["O", 0.6394, 0.1738, 0.7769], ["O", 0.8537, 0.1588, 0.9629], ["Ti", 0.9298, 0.2909, 0.8368], ["Ti", 0.3138, 0.3321, 0.6773], ["O", 0.8119, 0.9573, 0.7003], ["Ti", 0.9873, 0.9013, 0.7726], ["O", 0.1761, 0.3373, 0.9638], ["O", 0.8849, 0.3118, 0.9138], ["O", 0.8143, 0.9871, 0.9095], ["O", 0.3567, 0.5077, 0.9159], ["O", 0.7485, 0.2806, 0.84], ["Ti", 0.6422, 0.5275, 0.68], ["O", 0.1473, 0.0199, 0.7526], ["O", 0.0279, 0.4997, 0.6484], ["O", 0.1989, 0.1543, 0.6969], ["O", 0.9846, 0.5067, 0.9623], ["O", 0.1865, 0.3549, 0.6464], ["O", 0.0661, 0.861, 0.8076], ["O", 0.0502, 0.4906, 0.845], ["Ti", 0.0308, 0.4998, 0.7596], ["O", 0.8859, 0.7493, 0.748], ["O", 0.8312, 0.6773, 0.9648], ["O", 0.6125, 0.4187, 0.8682], ["O", 0.9228, 0.3057, 0.7511], ["O", 0.7287, 0.7122, 0.8689], ["Ti", 0.6551, 0.1619, 0.6657], ["O", 0.8149, 0.5492, 0.9071], ["Ti", 0.8234, 0.1286, 0.7696], ["Ti", 0.673, 0.8301, 0.8878], ["Ti", 0.6234, 0.8413, 0.7145], ["O", 0.1655, 0.0642, 0.8543], ["O", 0.995, 0.8661, 0.9172], ["O", 0.8042, 0.6642, 0.6487], ["Ti", 0.5354, 0.0799, 0.7389], ["O", 0.229, 0.698, 0.6909], ["O", 0.0009, 0.8274, 0.6949], ["O", 0.5763, 0.1616, 0.9056], ["Ti", 0.8345, 0.8159, 0.9409], ["Ti", 0.2351, 0.9822, 0.8287], ["O", 0.3514, 0.6737, 0.9648], ["O", 0.9073, 0.015, 0.7742], ["O", 0.2665, 0.3622, 0.8419], ["Ti", 0.243, 0.4268, 0.8041], ["O", 0.7832, 0.1072, 0.8121], ["Ti", 0.8321, 0.8523, 0.6716], ["Ti", 0.1738, 0.2252, 0.8698], ["O", 0.486, 0.9108, 0.8049], ["O", 0.3435, 0.6854, 0.6463], ["Ti", 0.3029, 0.3402, 0.9349], ["O", 0.2244, 0.5688, 0.7677], ["Ti", 0.4085, 0.7908, 0.8354], ["O", 0.6561, 0.3211, 0.6485], ["O", 0.0044, 0.9831, 0.6483], ["O", 0.5655, 0.858, 0.8594], ["Ti", 0.9267, 0.1753, 0.9252], ["Ti", 0.1916, 0.5376, 0.6711], ["Ti", 0.4964, 0.2299, 0.8784], ["O", 0.6674, 0.8213, 0.9651], ["Ti", 0.6217, 0.1306, 0.816], ["O", 0.9719, 0.5559, 0.7926], ["Ti", 0.4811, 0.6658, 0.9393], ["O", 0.5247, 0.7274, 0.7493], ["O", 0.1165, 0.2189, 0.9138], ["O", 0.9906, 0.9841, 0.9641], ["O", 0.3041, 0.3434, 0.7781], ["O", 0.4845, 0.3841, 0.6972], ["O", 0.3117, 0.1602, 0.6478], ["O", 0.2981, 0.9541, 0.9143], ["O", 0.1572, 0.8422, 0.9649], ["O", 0.3018, 0.1587, 0.9605], ["O", 0.4916, 0.4868, 0.6474], ["Si", 0.9312, 0.6881, 0.7185], ["O", 0.4537, 0.0969, 0.8474], ["O", 0.689, 0.3455, 0.9616], ["O", 0.4894, 0.9931, 0.6471], ["O", 0.2596, 0.4489, 0.6966], ["O", 0.8117, 0.1653, 0.648], ["O", 0.3339, 0.1076, 0.7992], ["O", 0.4982, 0.0042, 0.9632], ["O", 0.2319, 0.7975, 0.8394], ["O", 0.8834, 0.6162, 0.85], ["O", 0.6981, 0.8509, 0.6458], ["O", 0.2069, 0.8482, 0.6478], ["O", 0.6587, 0.7012, 0.9195], ["Ti", 0.1623, 0.9675, 0.9381], ["Ti", 0.0325, 0.6358, 0.829], ["O", 0.4999, 0.868, 0.6922], ["O", 0.3912, 0.8955, 0.7509], ["O", 0.9884, 0.2034, 0.8638], ["O", 0.0473, 0.3222, 0.8025], ["Ti", 0.8386, 0.4334, 0.9348], ["Si", 0.7576, 0.5751, 0.8746], ["Si", 0.3464, 0.8497, 0.6732], ["O", 0.3496, 0.2513, 0.897], ["O", 0.455, 0.1953, 0.7428], ["O", 0.7934, 0.5502, 0.7034], ["O", 0.4763, 0.4932, 0.9627], ["Ti", 0.4745, 0.9834, 0.9236], ["O", 0.5085, 0.8277, 0.9146], ["O", 0.329, 0.977, 0.6928], ["O", 0.6526, 0.6945, 0.6949], ["Ti", 0.4009, 0.7513, 0.7702], ["Ti", 0.3104, 0.1809, 0.7646], ["Ti", 0.1826, 0.0016, 0.6776], ["O", 0.6793, 0.0083, 0.7436], ["O", 0.6452, 0.1734, 0.7042], ["O", 0.0272, 0.6199, 0.7318], ["O", 0.3738, 0.6367, 0.8132]]}, "definitions": "The barrier for holes is the channel's valence edge less the insulator's, and that for electrons is the insulator's conduction edge less the channel's. By our own rule, the glass's valence edge passes over one filled level for every 20 anions, which in oxides usually puts it 0.2 to 0.7 eV under the highest, and with nitrogen can put it further. Its conduction edge passes over up to as many empty levels that are spread over fewer than ten atoms.", "notes_on_the_results": {"known_limit": "Against 12 measured cases on GaN and SiC, ten of this method's conduction edges were within about 0.8 eV, as often high as low. MgO's was about 3 eV too low, and that of an oxide of Al and Ti 1.5 eV too high. So a change in the barrier for electrons between insulators was no better than predicting none. "}, "run_times": ["r²SCAN and HSE06 on the channel's crystal (8 atoms): 8 s on 16 vCPUs (Intel Xeon).", "melt, quench and vibrations of the glass with PET-MAD, 6 runs (108 atoms): 3,238 to 3,544 s each on 4 vCPUs (AMD EPYC).", "r²SCAN relaxation of the glass in the DFT code, 6 runs (108 atoms): 211 to 749 s each on 16 vCPUs (AMD EPYC, Intel Xeon).", "levels of the glass in the DFT code, once with HSE06 and twice with dielectric-dependent PBE0, 6 runs (108 atoms): 334 to 877 s each on 16 vCPUs (AMD EPYC, Intel Xeon).", "melt and quench of the insulator on the channel with PET-MAD, 10 runs (276 atoms): 779 to 1,885 s each on 16 vCPUs (AMD EPYC, Intel Xeon).", "r²SCAN relaxation of the stack in the DFT code, 10 runs (372 atoms): 188 to 739 s each on 16 vCPUs (AMD EPYC, Intel Xeon)."]}